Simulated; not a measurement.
{"formula": "CoRh3Pt12", "space_group": "P4/mmm", "property": "band gap", "method": {"name": "HSE06, without phonons or spin–orbit coupling", "program": "dft", "known_error": "In our tests HSE06 closed several narrow gaps, of up to 0.3 eV, and an optical one of 0.75 eV. A zero can also be false where the real crystal has a lower symmetry."}, "notes": ["The remaining notes are on the crystal's structure and ground state.", "r²SCAN puts the magnetic metals Cr, Fe and Co too low in energy beside many of their compounds, so one that has been made can seem unstable, most of all where that element is among its competing phases.", "The magnetic orders were compared without spin–orbit coupling, which is strong on Rh, and can change which is lowest.", "r²SCAN can give a metal moments that are too large, or that the real one lacks, and can choose the wrong order."], "structure": {"cell": {"a": 3.898, "c": 15.627}, "sites": [["Co", "1a", 0, 0, 0], ["Rh", "1b", 0, 0, 0.5], ["Rh", "2g", 0, 0, 0.2504], ["Pt", "1c", 0.5, 0.5, 0], ["Pt", "1d", 0.5, 0.5, 0.5], ["Pt", "2h", 0.5, 0.5, 0.2477], ["Pt", "4i", 0, 0.5, 0.122], ["Pt", "4i", 0, 0.5, 0.3744]], "relaxed_in": "r²SCAN", "starting_structure": "a calculated one from the Alexandria database"}, "values": {"band_gap_eV": 0.0}, "ground_state": {"method": "r²SCAN", "program": "dft", "energy_above_hull_meV_per_atom": 12, "band_gap_eV": 0.0, "band_gap_with_spin_orbit_eV": 0.0, "magnetic_order": "ferromagnetic"}, "notes_on_the_results": {"notes": ["Neither spin has a gap at the Fermi level in HSE06."]}, "run_times": {"this_property": ["HSE06 single point with band energies (16 atoms, 98 k-points, bands at 13 k-points, spin-polarised): 94 s on 32 vCPUs (Intel Xeon).", "HSE06 single point (16 atoms, 98 k-points, spin-polarised): 2.8 min on 16 vCPUs (Intel Xeon).", "Together these used 95 vCPU-minutes."]}}